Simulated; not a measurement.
{"formula": "Ga2SbAs", "space_group": "P-4m2", "property": "point defect", "of": {"defect": "C on Sb's site"}, "method": {"name": "r²SCAN+rVV10 supercell at one k-point, searched from several starting structures in PBEsol, corrected for its size, and set against HSE06's band edges", "program": "VASP 6.6.1, with our DFT code for the band edges and the permittivity, and pydefect 0.10.1 for the correction", "known_error": "Twenty-four acceptors' levels were 0.26 eV from measured ones on average, and mostly too deep; formation energies were 0.5 eV off for Schottky and Frenkel pairs, nearly all in halides, and a like calculation of neutral oxygen vacancies was 0.8 eV off."}, "notes": ["Only the nearest neighbours are listed, so longer bonds may be left out.", "The remaining notes are on the crystal's structure and ground state.", "The ground state's two gaps alone don't show whether spin–orbit coupling has inverted the bands.", "With spin–orbit coupling a gap in r²SCAN+rVV10 is usually too narrow, unless the bands are inverted, so it needn't be nearer the real one than the gap without."], "caution": "Some of these results are doubtful; see the notes after them.", "values": {"host_band_gap_eV": 0.66, "stable_charges": [0, -1], "transition_levels": [{"charges": "0/-1", "above_valence_band_eV": 0.02, "below_conduction_band_eV": 0.64, "kind": "shallow acceptor"}], "formation_energy_with_fermi_level_at_valence_band_top_eV": {"0": 1.9, "-1": 1.92}, "formation_energy_with_fermi_level_in_mid_gap_eV": 1.59, "growth_for_these_energies": {"favours_the_defect": "most", "chemical_potentials_from_elements_at_0_K_eV": {"C": 0.0, "Sb": -0.41}, "in_equilibrium_with": ["the phases into which the crystal would decompose, in its place", "elemental C", "elemental Ga", "solid GaAs from the Materials Project"]}}, "structure": {"cell": {"a": 4.157, "c": 5.88}, "sites": [["Ga", "2g", 0, 0.5, 0.2672], ["Sb", "1a", 0, 0, 0], ["As", "1c", 0.5, 0.5, 0.5]], "relaxed_in": "r²SCAN+rVV10", "starting_structure": "an ordered model of a disordered alloy, made by putting other elements into a structure from the Materials Project or the Crystallography Open Database and relaxing it with the learned potential PET-OMat"}, "ground_state": {"method": "r²SCAN+rVV10", "program": "our DFT code", "energy_above_hull_meV_per_atom": 35, "magnetic_order": "none"}, "notes_on_the_results": {"notes": ["Charges from +1 to −1 were calculated, in a supercell of 48 atoms whose images lie 11.0 Å apart. There, at one mean-value k-point, away from Γ, VASP relaxed seven defect structures with PBEsol, and then, with r²SCAN+rVV10, the best at each charge that the defect held. A relaxation stops, often at its first step in the second functional, once it is predicted to gain under 4 meV more in the first or 8 meV in the second, and that gain is counted. One that runs out of steps may have up to 50 meV left. The size correction (after Kumagai and Oba) uses a static permittivity of 15.9. Across a direct gap of only 0.32 eV that permittivity may be too large, and so the correction too small.", "Aligned by the mean electrostatic potential, HSE06's valence-band top lies 0.14 eV below r²SCAN+rVV10's, and its conduction-band bottom 0.24 eV above r²SCAN+rVV10's, whose gap is 0.28 eV with the supercell's settings. These values leave out spin–orbit coupling, which narrows the ground state's gap by 0.18 eV. Unless it is said below, a deep level stays put while those edges move, so its depth changes by that edge's shift.", "The level (0/−1) is shallow: no deeper state of its hole was found by a search that began in PBEsol, and a hydrogen-like model with a calculated band mass of 0.36 free-electron masses binds it by roughly 0.019 eV.", "At a charge of −1, it has 4 Ga at 2.06 Å, where Sb had 4 Ga at 2.61 Å.", "These energies put the crystal 35 meV per atom above its competing phases of other formulas, so it is taken as level with them, which narrows the chemical potentials' range or fixes them.", "With the Fermi level at the valence-band top, the formation energy is 3.68 eV at a charge of +1. By these runs that charge is never stable, and in a larger cell the defect may not keep it.", "The remaining notes are on the crystal's structure and ground state.", "In r²SCAN+rVV10, a gap as narrow as this crystal's is often half the real one, or less."]}, "run_times": {"this_property": ["Our DFT code, r²SCAN single point, 2 runs (4 atoms): 5 s (96 k-points) and 7 s (392 k-points) on 4 vCPUs (AMD EPYC).", "Our DFT code, r²SCAN single point with band energies, 4 runs (4 atoms): from 7 s (216 k-points, bands at 13 k-points) to 9 s (216 k-points, bands at 138 k-points) on 4 vCPUs (AMD EPYC), summing to 30 s.", "Our DFT code, HSE06 single point with band energies (4 atoms, 245 k-points, bands at 3 k-points): 44 s on 16 vCPUs (AMD EPYC).", "Our DFT code, r²SCAN DFPT Γ-point phonons, permittivity and Born charges with their ground state (4 atoms, 392 k-points, 4,400-point k-mesh for the density and further k-points of its own for the field's response): 47 s on 16 vCPUs (AMD EPYC).", "pydefect, finite-size charge corrections, 6 runs: 2 to 3 s each on 4 vCPUs (AMD EPYC), summing to 13 s.", "Its runs, timed or not, include those on the perfect crystal, and any on an element, but not those behind its hull of competing phases."]}}